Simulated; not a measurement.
{"formula": "BaSi2", "space_group": "P4_332", "property": "electronic permittivity and Born charges", "method": {"name": "HSE06 perturbation theory, with the ions held, on the structure from r²SCAN", "program": "dft", "known_error": "In our tests of HSE06 on 19 crystals without moments, the electronic permittivity was typically 2% from the measured one, and at worst 35% too low."}, "notes": ["The indices and the reflectance, at normal incidence, hold well below the gap and above the vibrations, and the polarisability is by Clausius and Mossotti's relation.", "Tensors have x along a and y in the plane of a and b, and a Born tensor is that of the atom at its site's listed position, with a row for each direction of the field.", "The structure's stability wasn't tested in HSE06.", "The remaining notes are on the crystal's structure and ground state.", "A real form can lie above another if it is made at high pressure or temperature. DFT can also misrank two forms, as r²SCAN puts rutile above anatase, and hcp Co above bcc."], "caution": "Some of these results are doubtful; see the notes after them.", "values": {"electronic_permittivity": 20.1, "refractive_index": 4.48, "principal_refractive_indices": [4.482, 4.482, 4.482], "birefringence": 0.0, "reflectance_below_the_gap": 0.403, "electronic_polarisability_Å3_per_formula_unit": 15.8, "electronic_permittivity_tensor": [[20.1, 0, 0], [0, 20.1, 0], [0, 0, 20.1]], "born_charges_e": [{"site": "Ba", "mean": 2.97, "tensor": [[2.97, -0.02, -0.02], [-0.02, 2.97, -0.02], [-0.02, -0.02, 2.97]]}, {"site": "Si", "mean": -1.49, "tensor": [[-1.49, -0.71, -1.06], [-1.06, -1.49, -0.71], [-0.71, -1.06, -1.49]]}]}, "structure": {"cell": {"a": 6.74}, "sites": [["Ba", "4a", 0.125, 0.125, 0.125], ["Si", "8c", 0.4178, 0.4178, 0.4178]], "relaxed_in": "r²SCAN", "starting_structure": "a calculated one from the Materials Project"}, "ground_state": {"method": "r²SCAN", "program": "dft", "energy_above_hull_meV_per_atom": 21, "magnetic_order": "none"}, "notes_on_the_results": {"notes": ["Where the gap without exact exchange is narrow or closed, as it is here, HSE06's electronic permittivity can be far off.", "The remaining notes are on the crystal's structure and ground state.", "The crystal lies 21 meV per atom above another structure of this formula, one from the Materials Project in space group Pnma.", "In r²SCAN, a gap as narrow as this crystal's is often half the real one, or less."]}, "run_times": {"this_property": ["HSE06 single point (12 atoms, 32 k-points): 12 s on 16 vCPUs (AMD EPYC).", "HSE06 DFPT permittivity and Born charges with their ground state (12 atoms, 32 k-points, 384-point k-mesh for the field's response in a reduced basis, 800-point k-mesh for the sum of the electric susceptibility, 2×2×2 k-mesh for the exact exchange in that response): 13 min on 32 vCPUs (AMD EPYC).", "Together these used 7.2 vCPU-hours."]}}